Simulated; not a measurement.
{"material": "amorphous Hf₀.₈Ba₀.₂O₁.₈ on InP", "family": "amorphous insulators on silicon, germanium and other cubic channels", "design": {"channel": "InP", "host": "Hf", "guest": "Ba", "share": 0.2, "nitrogen": 0}, "what": "one periodic stack of amorphous Hf₀.₈Ba₀.₂O₁.₈ and InP(001), with two interfaces", "formula": "Ba10Hf40In48O102P40", "method": "A stack is periodic, with two abrupt interfaces on InP(001), and has no native oxide, interlayer, hydrogen or fixed charge. Both of the channel's faces end in In. The insulator has just enough extra anions to take the electrons of the faces' cut bonds. The insulator was melted and quenched between the faces by the learned potential PET-MAD, with every mass set to 25 u, under restraints that keep the channel whole, its back bonds free of anions, the anions apart and the film unpolarised. Then r²SCAN relaxed it for up to about eight steps at one k-point, with the channel's inner planes held, and lined up the two sides by the potentials at their atoms. The insulator's edges are medians over 6 cells of the glass alone, which PET-MAD quenched and r²SCAN relaxed. They are from PBE0 with 1/ε∞ of exact exchange, in one snapshot of PET-MAD's zero-point and 300 K vibrations. The channel's edges are HSE06's at r²SCAN's lattice, with the valence edge raised as spin–orbit coupling raises r²SCAN's. The code is our DFT code, but for the channel's lattice and spin–orbit shift and the glass's ε∞, which are VASP's.", "check_against_measurements": {"summary": "This method failed its check, against internal photoemission from one group on 12 channels and photoemission from seven groups on silicon. Between channels, a change in the insulator's conduction edge over the channel's valence edge was 0.68 eV off (root mean square), where 0.5 was allowed and predicting no change gives 0.70. A change of insulator was 0.69 eV off for electrons, against 0.64, and 0.87 for holes, against 0.92. Without silica, both were about twice as far off as predicting no change. Against internal photoemission, the conduction edges of insulators other than silica lay 0.5 eV too low on silicon, on average, and 0.5 eV too high on germanium. Barriers for holes were 0.7 eV too high on average, and Al₂O₃'s and HfO₂'s on silicon 0.9 to 2.3 eV too high. Nine of the alloy channels weren't compared, SiGe among them. The channel's gap, which the barrier for electrons subtracts, is unchecked, as are the density, the permittivity and the bonds.", "properties": {}}, "caveats": ["The potential feels no long-range field, and it sets where the ions near the interface end up, and so the interface's dipole. Melting eight pairs again in r²SCAN moved their mean barriers by up to 0.7 eV, and the standard errors leave that out.", "A stack has a gap if r²SCAN gives it over 0.3 eV at its one k-point. The others are averaged in, and the mean is unsound if they are the majority.", "By our own rule, a cell is partly crystallised if its cations' strongest Bragg peak is over half a perfect crystal's. Glassy ones have 0.15 to 0.4 of it, and some lie between.", "The hybrid's gaps of these glasses can miss those of real films by about 2 eV either way. Silica's is 9.9 eV against a measured 8.9 (Afanas'ev and Stesmans, 2000)."], "this_stack": {"electron_barrier_ev": 2.348, "hole_barrier_ev": 2.479, "r2scan_gap_at_one_k_point_ev": 1.617}, "mean_of_all_stacks": {"electron_barrier_ev": 2.68, "hole_barrier_ev": 2.147, "percent_with_a_gap": 100.0}, "partly_crystallised": false, "strongest_bragg_peak_of_the_cations": 0.208, "mean_atom_of_the_channel_faces": {"bonds_to_insulator_anions": 2.312, "bonds_to_insulator_cations": 0.062, "bonds_along_the_face": 0.0, "share_with_under_four_bonds": 0.0}, "largest_force_left_ev_angstrom": 0.032, "quench_ps": 13.8, "structure_from_learned_potential": {"lattice_angstrom": [[11.81, 0.0, 0.0], [0.0, 11.81, 0.0], [0.0, 0.0, 34.354]], "sites_fractional": [["In", 0.9948, 0.0031, 0.445], ["In", 0.2978, 0.2775, 0.4293], ["In", 0.0415, 0.5319, 0.4313], ["In", 0.2543, 0.7709, 0.435], ["In", 0.4666, 0.0077, 0.4406], ["In", 0.7198, 0.2131, 0.4128], ["In", 0.5022, 0.5042, 0.428], ["In", 0.7254, 0.7295, 0.4327], ["P", 0.1395, 0.3813, 0.3898], ["P", 0.3761, 0.126, 0.3854], ["P", 0.118, 0.8886, 0.3925], ["P", 0.3686, 0.6307, 0.3894], ["P", 0.6259, 0.3833, 0.3826], ["P", 0.8881, 0.1162, 0.3858], ["P", 0.6159, 0.8798, 0.3935], ["P", 0.883, 0.6311, 0.3898], ["In", 0.0048, 0.2544, 0.3452], ["In", 0.2447, 0.0006, 0.3453], ["In", 0.0028, 0.7581, 0.346], ["In", 0.2542, 0.5057, 0.3436], ["In", 0.4998, 0.2511, 0.3423], ["In", 0.7477, 0.9911, 0.346], ["In", 0.5015, 0.7533, 0.3465], ["In", 0.7601, 0.5081, 0.3438], ["P", 0.125, 0.125, 0.3008], ["P", 0.375, 0.375, 0.3008], ["P", 0.125, 0.625, 0.3008], ["P", 0.375, 0.875, 0.3008], ["P", 0.625, 0.125, 0.3008], ["P", 0.875, 0.375, 0.3008], ["P", 0.625, 0.625, 0.3008], ["P", 0.875, 0.875, 0.3008], ["In", 0.0, 0.0, 0.2578], ["In", 0.25, 0.25, 0.2578], ["In", 0.0, 0.5, 0.2578], ["In", 0.25, 0.75, 0.2578], ["In", 0.5, 0.0, 0.2578], ["In", 0.75, 0.25, 0.2578], ["In", 0.5, 0.5, 0.2578], ["In", 0.75, 0.75, 0.2578], ["P", 0.125, 0.375, 0.2149], ["P", 0.375, 0.125, 0.2149], ["P", 0.125, 0.875, 0.2149], ["P", 0.375, 0.625, 0.2149], ["P", 0.625, 0.375, 0.2149], ["P", 0.875, 0.125, 0.2149], ["P", 0.625, 0.875, 0.2149], ["P", 0.875, 0.625, 0.2149], ["In", 0.0, 0.25, 0.1719], ["In", 0.25, 0.0, 0.1719], ["In", 0.0, 0.75, 0.1719], ["In", 0.25, 0.5, 0.1719], ["In", 0.5, 0.25, 0.1719], ["In", 0.75, 0.0, 0.1719], ["In", 0.5, 0.75, 0.1719], ["In", 0.75, 0.5, 0.1719], ["P", 0.125, 0.125, 0.1289], ["P", 0.375, 0.375, 0.1289], ["P", 0.125, 0.625, 0.1289], ["P", 0.375, 0.875, 0.1289], ["P", 0.625, 0.125, 0.1289], ["P", 0.875, 0.375, 0.1289], ["P", 0.625, 0.625, 0.1289], ["P", 0.875, 0.875, 0.1289], ["In", 0.0003, 0.0042, 0.0845], ["In", 0.2524, 0.2398, 0.0845], ["In", 0.9977, 0.4982, 0.0862], ["In", 0.253, 0.7459, 0.0875], ["In", 0.5005, 0.0016, 0.0858], ["In", 0.7535, 0.2471, 0.084], ["In", 0.5151, 0.4866, 0.0885], ["In", 0.7515, 0.7487, 0.0878], ["P", 0.1035, 0.3507, 0.0458], ["P", 0.3804, 0.1145, 0.0366], ["P", 0.1263, 0.8682, 0.0433], ["P", 0.3849, 0.6115, 0.051], ["P", 0.6362, 0.3795, 0.0383], ["P", 0.8781, 0.1266, 0.0382], ["P", 0.6251, 0.8709, 0.0453], ["P", 0.8625, 0.6177, 0.0452], ["In", 0.9582, 0.2781, 0.9882], ["In", 0.2791, 0.9466, 1.0], ["In", 0.9928, 0.7393, 0.0065], ["In", 0.2508, 0.4756, 0.0205], ["In", 0.4869, 0.2782, 0.9998], ["In", 0.7604, 0.978, 0.0021], ["In", 0.5146, 0.7257, 0.0074], ["In", 0.7468, 0.5155, 0.9883], ["Hf", 0.0476, 0.5075, 0.9431], ["Ba", 0.8521, 0.2862, 0.6843], ["O", 0.7807, 0.5492, 0.4643], ["O", 0.3627, 0.3673, 0.8119], ["O", 0.6746, 0.0451, 0.9563], ["O", 0.8721, 0.6161, 0.8212], ["O", 0.1043, 0.716, 0.7702], ["Hf", 0.9469, 0.2936, 0.8903], ["O", 0.9001, 0.5196, 0.6616], ["O", 0.5717, 0.634, 0.4611], ["O", 0.0019, 0.15, 0.4915], ["O", 0.6332, 0.6515, 0.9713], ["Hf", 0.6243, 0.751, 0.6087], ["O", 0.8654, 0.21, 0.9401], ["O", 0.3635, 0.8812, 0.4615], ["Hf", 0.7414, 0.6052, 0.6835], ["Ba", 0.9292, 0.868, 0.632], ["O", 0.4175, 0.1397, 0.4854], ["O", 0.5828, 0.6349, 0.7075], ["Hf", 0.0582, 0.5811, 0.6547], ["Hf", 0.9003, 0.2433, 0.5893], ["Hf", 0.3329, 0.9691, 0.8076], ["O", 0.3765, 0.5997, 0.8378], ["O", 0.8683, 0.0738, 0.5572], ["O", 0.2979, 0.3753, 0.7279], ["Hf", 0.2971, 0.4214, 0.6706], ["Hf", 0.0708, 0.033, 0.5421], ["O", 0.5921, 0.6687, 0.559], ["O", 0.5479, 0.1552, 0.6062], ["O", 0.9127, 0.452, 0.9788], ["O", 0.4178, 0.5372, 0.6747], ["Ba", 0.963, 0.9725, 0.8369], ["Hf", 0.1229, 0.3779, 0.744], ["Hf", 0.6871, 0.0771, 0.5848], ["O", 0.6883, 0.4441, 0.6966], ["O", 0.757, 0.2724, 0.4701], ["O", 0.2857, 0.1239, 0.7288], ["O", 0.1095, 0.0805, 0.8826], ["Hf", 0.6294, 0.339, 0.893], ["O", 0.8965, 0.8205, 0.7767], ["Hf", 0.4914, 0.4702, 0.8241], ["O", 0.8319, 0.0047, 0.4683], ["O", 0.2893, 0.2868, 0.6326], ["O", 0.0545, 0.3318, 0.939], ["O", 0.0317, 0.489, 0.773], ["Hf", 0.7759, 0.092, 0.9109], ["Hf", 0.2893, 0.6632, 0.9501], ["O", 0.7227, 0.6094, 0.6221], ["O", 0.674, 0.9119, 0.5967], ["O", 0.2099, 0.3393, 0.5473], ["O", 0.1635, 0.5972, 0.9853], ["O", 0.2651, 0.9846, 0.9429], ["O", 0.1333, 0.4693, 0.6944], ["Hf", 0.1416, 0.3367, 0.6013], ["Hf", 0.4448, 0.1804, 0.6494], ["O", 0.5214, 0.3042, 0.7508], ["O", 0.8098, 0.5487, 0.5416], ["Hf", 0.184, 0.7872, 0.7261], ["Hf", 0.6569, 0.9384, 0.6949], ["O", 0.0437, 0.2437, 0.7246], ["O", 0.3093, 0.6758, 0.7251], ["O", 0.5998, 0.1358, 0.4489], ["Hf", 0.3657, 0.254, 0.7669], ["O", 0.8312, 0.6427, 0.73], ["O", 0.9745, 0.4989, 0.8908], ["O", 0.0407, 0.856, 0.8989], ["O", 0.1248, 0.6631, 0.4603], ["O", 0.4664, 0.3309, 0.6747], ["O", 0.6845, 0.467, 0.9314], ["O", 0.0759, 0.7242, 0.6828], ["O", 0.078, 0.924, 0.5845], ["O", 0.2441, 0.8517, 0.8413], ["O", 0.7982, 0.3731, 0.8747], ["O", 0.5074, 0.2859, 0.9386], ["Hf", 0.1944, 0.9329, 0.8937], ["Ba", 0.465, 0.0722, 0.9191], ["Hf", 0.95, 0.651, 0.7715], ["O", 0.1708, 0.0575, 0.8047], ["Hf", 0.5332, 0.4514, 0.7177], ["O", 0.0787, 0.3012, 0.8545], ["O", 0.0548, 0.9263, 0.4978], ["O", 0.2996, 0.8465, 0.6784], ["O", 0.2982, 0.2738, 0.8908], ["Ba", 0.9774, 0.7269, 0.5113], ["O", 0.4262, 0.112, 0.7942], ["O", 0.4606, 0.8554, 0.8186], ["O", 0.5072, 0.7478, 0.8966], ["O", 0.3361, 0.0538, 0.6519], ["O", 0.2407, 0.0685, 0.5474], ["O", 0.7085, 0.9423, 0.7487], ["O", 0.4569, 0.2818, 0.5407], ["Hf", 0.8116, 0.5492, 0.8689], ["Hf", 0.8676, 0.5209, 0.5957], ["O", 0.4731, 0.7547, 0.6311], ["O", 0.1888, 0.4905, 0.6261], ["O", 0.9861, 0.672, 0.9501], ["O", 0.6435, 0.166, 0.8855], ["O", 0.6651, 0.1501, 0.5316], ["O", 0.7885, 0.1492, 0.6223], ["O", 0.011, 0.2698, 0.6337], ["Hf", 0.3576, 0.3952, 0.924], ["O", 0.4266, 0.5715, 0.9469], ["Hf", 0.8953, 0.9476, 0.7393], ["O", 0.7028, 0.7881, 0.6665], ["O", 0.8821, 0.2915, 0.5314], ["O", 0.4446, 0.3564, 0.4572], ["Hf", 0.5772, 0.6045, 0.9151], ["O", 0.3605, 0.7903, 0.9838], ["O", 0.3393, 0.3683, 0.9826], ["O", 0.7893, 0.3705, 0.6049], ["O", 0.5401, 0.5255, 0.7723], ["O", 0.7879, 0.6803, 0.904], ["O", 0.5325, 0.0688, 0.6882], ["O", 0.5044, 0.8587, 0.7128], ["O", 0.0596, 0.2005, 0.565], ["O", 0.816, 0.9341, 0.896], ["O", 0.6379, 0.4199, 0.5127], ["Ba", 0.639, 0.7332, 0.7807], ["Hf", 0.4321, 0.7124, 0.6884], ["Hf", 0.118, 0.1047, 0.7509], ["Hf", 0.8949, 0.8032, 0.9224], ["O", 0.8773, 0.1539, 0.8666], ["Hf", 0.8096, 0.419, 0.4962], ["Hf", 0.6687, 0.6251, 0.5087], ["O", 0.7586, 0.7567, 0.4932], ["O", 0.9398, 0.0793, 0.7688], ["O", 0.1875, 0.2614, 0.7841], ["O", 0.2694, 0.7621, 0.9055], ["Hf", 0.3132, 0.2053, 0.5243], ["Ba", 0.573, 0.4138, 0.585], ["O", 0.4873, 0.4536, 0.8898], ["Hf", 0.3838, 0.7534, 0.8574], ["Hf", 0.3723, 0.981, 0.7046], ["O", 0.8777, 0.8615, 0.9775], ["O", 0.2902, 0.9101, 0.7531], ["Hf", 0.0623, 0.3031, 0.5128], ["O", 0.0695, 0.9499, 0.7244], ["O", 0.22, 0.5106, 0.919], ["O", 0.9893, 0.4308, 0.4821], ["Hf", 0.8219, 0.1329, 0.5023], ["O", 0.9822, 0.6507, 0.606], ["O", 0.002, 0.4206, 0.5778], ["O", 0.8248, 0.9836, 0.6866], ["Ba", 0.2921, 0.9042, 0.6014], ["Hf", 0.2024, 0.1845, 0.8516], ["O", 0.5931, 0.3373, 0.8365], ["Ba", 0.1657, 0.5027, 0.839], ["O", 0.2031, 0.2524, 0.4806], ["Hf", 0.5563, 0.2558, 0.4919], ["Ba", 0.6421, 0.1637, 0.7996], ["O", 0.3204, 0.0432, 0.864], ["O", 0.641, 0.5661, 0.8568]]}, "structure_after_r2scan": {"lattice_angstrom": [[11.81, 0.0, 0.0], [0.0, 11.81, 0.0], [0.0, 0.0, 34.354]], "sites_fractional": [["In", 0.9922, 0.0026, 0.4433], ["In", 0.2968, 0.2785, 0.4275], ["In", 0.0401, 0.533, 0.4309], ["In", 0.2518, 0.7704, 0.4334], ["In", 0.4685, 0.0086, 0.4388], ["In", 0.7205, 0.2152, 0.4113], ["In", 0.5035, 0.5056, 0.4273], ["In", 0.7303, 0.7278, 0.4319], ["P", 0.1381, 0.3824, 0.3892], ["P", 0.3755, 0.1262, 0.3843], ["P", 0.1165, 0.889, 0.3913], ["P", 0.3686, 0.6309, 0.3889], ["P", 0.6265, 0.3855, 0.3817], ["P", 0.8887, 0.1171, 0.3849], ["P", 0.6188, 0.8789, 0.3935], ["P", 0.8847, 0.6318, 0.3888], ["In", 0.0056, 0.2551, 0.3449], ["In", 0.245, 0.0003, 0.3449], ["In", 0.0039, 0.7579, 0.3452], ["In", 0.2544, 0.5056, 0.3435], ["In", 0.5, 0.2519, 0.3422], ["In", 0.7481, 0.991, 0.3459], ["In", 0.5027, 0.754, 0.3468], ["In", 0.7613, 0.5091, 0.3434], ["P", 0.125, 0.125, 0.3008], ["P", 0.375, 0.375, 0.3008], ["P", 0.125, 0.625, 0.3008], ["P", 0.375, 0.875, 0.3008], ["P", 0.625, 0.125, 0.3008], ["P", 0.875, 0.375, 0.3008], ["P", 0.625, 0.625, 0.3008], ["P", 0.875, 0.875, 0.3008], ["In", 0.0, 0.0, 0.2578], ["In", 0.25, 0.25, 0.2578], ["In", 0.0, 0.5, 0.2578], ["In", 0.25, 0.75, 0.2578], ["In", 0.5, 0.0, 0.2578], ["In", 0.75, 0.25, 0.2578], ["In", 0.5, 0.5, 0.2578], ["In", 0.75, 0.75, 0.2578], ["P", 0.125, 0.375, 0.2149], ["P", 0.375, 0.125, 0.2149], ["P", 0.125, 0.875, 0.2149], ["P", 0.375, 0.625, 0.2149], ["P", 0.625, 0.375, 0.2149], ["P", 0.875, 0.125, 0.2149], ["P", 0.625, 0.875, 0.2149], ["P", 0.875, 0.625, 0.2149], ["In", 0.0, 0.25, 0.1719], ["In", 0.25, 0.0, 0.1719], ["In", 0.0, 0.75, 0.1719], ["In", 0.25, 0.5, 0.1719], ["In", 0.5, 0.25, 0.1719], ["In", 0.75, 0.0, 0.1719], ["In", 0.5, 0.75, 0.1719], ["In", 0.75, 0.5, 0.1719], ["P", 0.125, 0.125, 0.1289], ["P", 0.375, 0.375, 0.1289], ["P", 0.125, 0.625, 0.1289], ["P", 0.375, 0.875, 0.1289], ["P", 0.625, 0.125, 0.1289], ["P", 0.875, 0.375, 0.1289], ["P", 0.625, 0.625, 0.1289], ["P", 0.875, 0.875, 0.1289], ["In", 0.9994, 0.0044, 0.0842], ["In", 0.251, 0.241, 0.0841], ["In", 0.9966, 0.4985, 0.0856], ["In", 0.2513, 0.7476, 0.0872], ["In", 0.4994, 0.0025, 0.0854], ["In", 0.7524, 0.248, 0.0834], ["In", 0.5139, 0.4878, 0.088], ["In", 0.751, 0.749, 0.0871], ["P", 0.1011, 0.3502, 0.0444], ["P", 0.379, 0.1157, 0.0355], ["P", 0.1239, 0.8678, 0.0419], ["P", 0.3824, 0.6127, 0.0502], ["P", 0.6349, 0.3813, 0.0368], ["P", 0.8774, 0.1275, 0.037], ["P", 0.6231, 0.871, 0.0442], ["P", 0.8599, 0.6168, 0.0436], ["In", 0.957, 0.2782, 0.9864], ["In", 0.2769, 0.9478, 0.9989], ["In", 0.989, 0.7396, 0.0047], ["In", 0.2478, 0.4772, 0.0192], ["In", 0.4837, 0.2802, 0.9983], ["In", 0.7572, 0.98, 0.0009], ["In", 0.5113, 0.7263, 0.0061], ["In", 0.7437, 0.5172, 0.9861], ["Hf", 0.0439, 0.5078, 0.9416], ["Ba", 0.8492, 0.2891, 0.6826], ["O", 0.7821, 0.5475, 0.462], ["O", 0.3612, 0.3701, 0.8086], ["O", 0.6714, 0.0459, 0.9545], ["O", 0.8696, 0.6154, 0.8197], ["O", 0.0978, 0.7218, 0.7666], ["Hf", 0.9421, 0.2951, 0.8884], ["O", 0.8999, 0.5218, 0.6588], ["O", 0.5755, 0.6362, 0.4593], ["O", 0.0007, 0.147, 0.49], ["O", 0.6281, 0.6531, 0.9689], ["Hf", 0.6223, 0.7535, 0.6074], ["O", 0.863, 0.2108, 0.9379], ["O", 0.3641, 0.8811, 0.4576], ["Hf", 0.739, 0.6076, 0.6815], ["Ba", 0.9413, 0.8673, 0.6343], ["O", 0.4187, 0.138, 0.4841], ["O", 0.581, 0.6372, 0.7056], ["Hf", 0.0597, 0.58, 0.6516], ["Hf", 0.8969, 0.2423, 0.5878], ["Hf", 0.3285, 0.9702, 0.8056], ["O", 0.3737, 0.6019, 0.8354], ["O", 0.8596, 0.0752, 0.556], ["O", 0.2965, 0.3763, 0.7252], ["Hf", 0.296, 0.4213, 0.6681], ["Hf", 0.0735, 0.031, 0.5398], ["O", 0.5941, 0.6733, 0.5572], ["O", 0.5453, 0.1619, 0.6041], ["O", 0.9086, 0.4515, 0.9761], ["O", 0.4124, 0.5409, 0.6734], ["Ba", 0.9601, 0.9744, 0.8353], ["Hf", 0.1224, 0.3808, 0.742], ["Hf", 0.6839, 0.0791, 0.5828], ["O", 0.6858, 0.447, 0.6941], ["O", 0.7575, 0.2728, 0.4683], ["O", 0.2831, 0.1272, 0.7248], ["O", 0.1065, 0.0804, 0.8805], ["Hf", 0.6252, 0.3395, 0.8911], ["O", 0.8905, 0.8232, 0.7751], ["Hf", 0.4891, 0.4722, 0.8222], ["O", 0.8294, 0.005, 0.4668], ["O", 0.2862, 0.2836, 0.6309], ["O", 0.0522, 0.332, 0.9368], ["O", 0.0316, 0.4936, 0.7703], ["Hf", 0.7726, 0.0926, 0.9091], ["Hf", 0.2856, 0.6649, 0.9487], ["O", 0.7221, 0.6106, 0.6201], ["O", 0.6615, 0.9161, 0.5952], ["O", 0.2058, 0.3346, 0.546], ["O", 0.1603, 0.597, 0.9834], ["O", 0.2619, 0.9841, 0.9414], ["O", 0.1318, 0.4684, 0.6914], ["Hf", 0.1385, 0.3319, 0.6001], ["Hf", 0.4429, 0.1824, 0.6474], ["O", 0.5201, 0.304, 0.7473], ["O", 0.8101, 0.5487, 0.54], ["Hf", 0.1827, 0.7905, 0.7238], ["Hf", 0.6551, 0.9418, 0.6928], ["O", 0.0426, 0.2476, 0.722], ["O", 0.3092, 0.6812, 0.7249], ["O", 0.5978, 0.1392, 0.4461], ["Hf", 0.3647, 0.2558, 0.7644], ["O", 0.8325, 0.6449, 0.7271], ["O", 0.9707, 0.4969, 0.8891], ["O", 0.0377, 0.8568, 0.8969], ["O", 0.1247, 0.663, 0.4596], ["O", 0.4655, 0.3363, 0.6707], ["O", 0.683, 0.4703, 0.9284], ["O", 0.0826, 0.7252, 0.6779], ["O", 0.0755, 0.9177, 0.5806], ["O", 0.2391, 0.8541, 0.8392], ["O", 0.7931, 0.3732, 0.8719], ["O", 0.5034, 0.2874, 0.9368], ["Hf", 0.1913, 0.9332, 0.8923], ["Ba", 0.4614, 0.0734, 0.9188], ["Hf", 0.9457, 0.6533, 0.7701], ["O", 0.1677, 0.0592, 0.8021], ["Hf", 0.5308, 0.4539, 0.7157], ["O", 0.0735, 0.2995, 0.852], ["O", 0.0562, 0.9254, 0.4952], ["O", 0.2992, 0.8475, 0.6759], ["O", 0.2938, 0.2783, 0.888], ["Ba", 0.9832, 0.7275, 0.5137], ["O", 0.4223, 0.1121, 0.7912], ["O", 0.4552, 0.8553, 0.8158], ["O", 0.5055, 0.7489, 0.8931], ["O", 0.3372, 0.0522, 0.6485], ["O", 0.2408, 0.0655, 0.5451], ["O", 0.7054, 0.9474, 0.7467], ["O", 0.454, 0.2867, 0.5379], ["Hf", 0.8076, 0.5497, 0.8676], ["Hf", 0.8663, 0.5216, 0.5947], ["O", 0.4702, 0.7525, 0.6289], ["O", 0.1896, 0.4887, 0.623], ["O", 0.9831, 0.6726, 0.9479], ["O", 0.6396, 0.166, 0.8835], ["O", 0.66, 0.1507, 0.5292], ["O", 0.7823, 0.1526, 0.621], ["O", 0.0081, 0.2634, 0.6321], ["Hf", 0.3537, 0.3971, 0.9224], ["O", 0.4221, 0.573, 0.9445], ["Hf", 0.8917, 0.9509, 0.7379], ["O", 0.702, 0.7898, 0.6646], ["O", 0.8822, 0.2902, 0.5295], ["O", 0.4427, 0.3569, 0.4547], ["Hf", 0.5726, 0.6062, 0.913], ["O", 0.3578, 0.7911, 0.9817], ["O", 0.3359, 0.3699, 0.9807], ["O", 0.7868, 0.3715, 0.603], ["O", 0.5395, 0.5259, 0.7704], ["O", 0.7858, 0.6822, 0.9022], ["O", 0.5311, 0.0715, 0.6858], ["O", 0.5037, 0.8612, 0.7104], ["O", 0.0568, 0.1963, 0.5634], ["O", 0.8133, 0.9353, 0.8936], ["O", 0.6373, 0.4213, 0.5105], ["Ba", 0.632, 0.7374, 0.7785], ["Hf", 0.4296, 0.7144, 0.6869], ["Hf", 0.1153, 0.1084, 0.7484], ["Hf", 0.8917, 0.8052, 0.921], ["O", 0.8716, 0.1554, 0.8642], ["Hf", 0.8098, 0.4193, 0.4948], ["Hf", 0.6706, 0.6259, 0.5076], ["O", 0.7648, 0.7546, 0.4922], ["O", 0.9385, 0.0829, 0.7666], ["O", 0.186, 0.2619, 0.7812], ["O", 0.2664, 0.7626, 0.9037], ["Hf", 0.3135, 0.2043, 0.5226], ["Ba", 0.5714, 0.4126, 0.5847], ["O", 0.4833, 0.4543, 0.8876], ["Hf", 0.379, 0.7545, 0.8554], ["Hf", 0.3711, 0.9838, 0.7019], ["O", 0.8742, 0.8634, 0.9756], ["O", 0.2862, 0.9148, 0.7503], ["Hf", 0.0613, 0.2999, 0.511], ["O", 0.064, 0.9521, 0.7208], ["O", 0.2166, 0.5118, 0.9166], ["O", 0.99, 0.4286, 0.4805], ["Hf", 0.8185, 0.1327, 0.5008], ["O", 0.9852, 0.6498, 0.6027], ["O", 0.9991, 0.4172, 0.5775], ["O", 0.8222, 0.9851, 0.6846], ["Ba", 0.2938, 0.899, 0.5998], ["Hf", 0.1987, 0.185, 0.8498], ["O", 0.5886, 0.3375, 0.8346], ["Ba", 0.1621, 0.5012, 0.8382], ["O", 0.2036, 0.2501, 0.4788], ["Hf", 0.5554, 0.2572, 0.49], ["Ba", 0.6388, 0.1623, 0.8], ["O", 0.3178, 0.0447, 0.862], ["O", 0.6378, 0.5659, 0.8545]]}, "definitions": "The barrier for holes is the channel's valence edge less the insulator's, and that for electrons is the insulator's conduction edge less the channel's. By our own rule, the glass's valence edge passes over one filled level for every 20 anions, which in oxides usually puts it 0.2 to 0.7 eV under the highest, and with nitrogen can put it further. Its conduction edge passes over up to as many empty levels that are spread over fewer than ten atoms.", "run_times": ["r²SCAN and HSE06 on the channel's crystal in our DFT code (8 atoms): 28 s on 16 vCPUs (AMD EPYC).", "melt, quench and vibrations of the glass with PET-MAD, 6 runs (98 atoms): 853 to 956 s each on 4 vCPUs (Intel Xeon).", "r²SCAN relaxation of the glass in our DFT code, 6 runs (98 atoms): 169 to 1,075 s each on 16 vCPUs (AMD EPYC, Intel Xeon).", "levels of the glass in our DFT code, once with HSE06 and twice with dielectric-dependent PBE0, 6 runs (98 atoms): 490 to 875 s each on 16 vCPUs (AMD EPYC, Intel Xeon).", "melt and quench of the insulator on the channel with PET-MAD, 10 runs (240 atoms): 676 to 1,256 s each on 16 vCPUs (AMD EPYC, Intel Xeon).", "r²SCAN relaxation of the stack in our DFT code, 10 runs (240 atoms): 362 to 948 s each on 16 vCPUs (AMD EPYC, Intel Xeon)."]}